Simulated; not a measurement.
{"formula": "Li6CdI8", "space_group": "Fm-3m", "property": "band gap", "method": {"name": "HSE06, without phonons or spin–orbit coupling, but for the values that name the coupling", "program": "dft", "known_error": "In our tests on 31 oxides and halides of Zn, Cd, Ga, In, Ge, Sn or Sb, HSE06's gap was nearly always narrower than the measured one, by 0.55 eV on average."}, "notes": ["The change that spin–orbit coupling makes to the gap is from HSE06 made self-consistent with it.", "Coordinates of k are in the reciprocal axes of the conventional cell."], "structure": {"cell": {"a": 11.962}, "sites": [["Li", "24d", 0, 0.25, 0.25], ["Cd", "4a", 0, 0, 0], ["I", "8c", 0.25, 0.25, 0.25], ["I", "24e", 0.2497, 0, 0]], "relaxed_in": "r²SCAN+rVV10", "starting_structure": "a calculated one, made by putting other elements into a structure from the Materials Project or the Crystallography Open Database and relaxing it with the learned potential PET-OMat"}, "values": {"band_gap_eV": 3.25, "gap_type": "direct", "valence_top_at": "Γ", "conduction_bottom_at": "Γ", "least_direct_gap_eV": 3.25, "band_gap_with_spin_orbit_eV": 2.96, "least_direct_gap_with_spin_orbit_eV": 2.96}, "ground_state": {"method": "r²SCAN+rVV10", "program": "dft", "energy_above_hull_meV_per_atom": 2, "band_gap_eV": 2.72, "band_gap_with_spin_orbit_eV": 2.46, "magnetic_order": "none"}, "notes_on_the_results": {"notes": ["The valence bands are as high at a point near k = (0.4, 0.4, 0), to within 0.01 eV."]}, "run_times": {"this_property": ["HSE06 single point with band energies, 2 runs (15 atoms): 19 s (2×2×2 k-mesh, bands at 2 k-points) and 21 s (3×3×3 k-mesh, bands at 4 k-points) on 16 vCPUs (Intel Xeon).", "HSE06+SOC single point with band energies (15 atoms, 2×2×2 k-mesh, bands at 2 k-points): 63 s on 32 vCPUs (Intel Xeon).", "Together these used 44 vCPU-minutes."]}}